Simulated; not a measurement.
{"formula": "BaMn(BO3)2", "space_group": "R-3", "property": "electric field gradients and quadrupole couplings", "method": {"name": "r²SCAN+U (U = 1.7 eV on Mn)", "program": "dft", "known_error": "In our tests on 74 crystals, none a known magnet or with a U, 83 quadrupole couplings lay typically 10% from the measured ones, but small ones can be far off, and in four salts with nearly degenerate d orbitals Fe's Mössbauer splittings were mostly 1.6 to 3 times too large."}, "notes": ["The gradients are for atoms at rest. Vzz is the tensor's principal value of largest size. A coupling is the size of eQVzz/h, for the isotope's tabulated quadrupole moment Q (Stone, IAEA, INDC(NDS)-0833, 2021).", "The gradients are those of the magnetic state, whose order, uneven filling of the orbitals or slight distortion can give a site a gradient or an asymmetry that the structure's symmetry forbids. Where it makes a site's atoms differ, the largest is given. An NQR line leaves out the hyperfine field of that order, which would split it.", "The remaining notes are on the crystal's structure and ground state.", "In our tests on oxides, the gap in r²SCAN with a U missed measured ones by 0.5 eV on average, and was about as often too wide as too narrow.", "r²SCAN+U can choose the wrong magnetic order, or give one to a crystal that really has none."], "caution": "Some of these results are doubtful; see the notes after them.", "structure": {"cell": {"a": 4.866, "c": 17.244}, "sites": [["Ba", "3a", 0, 0, 0], ["Mn", "3b", 0, 0, 0.5], ["B", "6c", 0, 0, 0.225], ["O", "18f", 0.0217, 0.4296, 0.8975]], "relaxed_in": "r²SCAN+U (U = 1.7 eV on Mn)", "starting_structure": "a calculated one from the Alexandria database"}, "values": {"sites": {"Ba": {"Vzz_1e21_V_per_m2": -11.5, "asymmetry": 0.0, "isotope": "137Ba", "quadrupole_coupling_size_MHz": 65.8, "highest_NQR_line_MHz": 32.9}, "Mn": {"Vzz_1e21_V_per_m2": 0.29, "asymmetry": 0.0, "isotope": "55Mn", "quadrupole_coupling_size_MHz": 2.35, "highest_NQR_line_MHz": 0.704}, "B": {"Vzz_1e21_V_per_m2": 2.76, "asymmetry": 0.0, "Vzz_axis": "along c", "isotope": "11B", "quadrupole_coupling_size_MHz": 2.71, "highest_NQR_line_MHz": 1.35}, "O": {"Vzz_1e21_V_per_m2": 8.22, "asymmetry": 0.83, "isotope": "17O", "quadrupole_coupling_size_MHz": 5.09, "highest_NQR_line_MHz": 1.38}}}, "ground_state": {"method": "r²SCAN+U", "program": "dft", "energy_above_hull_meV_per_atom": 21, "magnetic_order": "antiferromagnetic", "kind_of_order_is_decided_in_this_method": false}, "notes_on_the_results": {"notes": ["By Löwdin's projections, B's p orbital along the axis of Vzz holds 0.52 electrons, and the two across it 0.64 each on average. These counts move charge from anions to cations, so they compare only between sites with like neighbours, and to about 0.03 electron. In our tests an imbalance of under 0.2 electron followed the gradient poorly.", "Where the asymmetry is near 1, Vzz's sign and axis say little.", "The remaining notes are on the crystal's structure and ground state.", "The magnetic order is undecided, since the lowest states are too close to rank with confidence.", "The gap depends on the order: in r²SCAN+U and on the same k-points, another state, with a net moment of 3.0 μB per formula unit, has a gap that is 0.08 eV narrower."]}, "run_times": {"this_property": ["r²SCAN+U single point with electric field gradients (20 atoms, 200 k-points, spin-polarised): 13 s on 16 vCPUs (AMD EPYC).", "r²SCAN+U single point (20 atoms, 200 k-points, spin-polarised): 16 s on 16 vCPUs (AMD EPYC).", "Together these used 7.7 vCPU-minutes."]}}